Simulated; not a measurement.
{"formula": "Tl2MgCoF6", "space_group": "Fm-3m", "property": "Bader charges", "method": {"name": "r²SCAN+U (U = 2.3 eV on Co), with Bader's analysis of the density", "program": "our DFT code", "known_error": "In our tests on over 100 crystals, our DFT code's and VASP's mean charges of an element differed by 0.01 e in the median, and by about 0.3 e at most, in perchlorates, where our DFT code's match a calculation with all the electrons."}, "notes": ["A Bader charge is not an oxidation state: in a salt it's usually smaller, and in an alloy it also counts how the atoms share the space.", "Our own script averages the atoms' charges, and gives any maximum of the density on a bond between two like atoms of a non-metal or metalloid to those atoms.", "The values leave out spin–orbit coupling.", "The remaining notes are on the crystal's structure and ground state.", "In our tests on five chlorides and bromides, the gap in r²SCAN with a U was up to 1.5 eV too narrow. We have tested no fluoride, whose gap may be several eV too narrow.", "r²SCAN+U can choose the wrong magnetic order, or give one to a crystal that really has none.", "With a U, an order of the d orbitals can distort a crystal far more than it really does."], "structure": {"cell": {"a": 8.216}, "sites": [["Tl", "8c", 0.25, 0.25, 0.25], ["Mg", "4a", 0, 0, 0], ["Co", "4b", 0.5, 0.5, 0.5], ["F", "24e", 0.2467, 0, 0]], "relaxed_in": "r²SCAN+U (U = 2.3 eV on Co)", "starting_structure": "a calculated one from the Alexandria database"}, "values": {"mean_charges_e": {"Tl": 0.88, "Mg": 1.8, "Co": 1.55, "F": -0.85}, "mean_basin_volumes_Å3": {"Tl": 23.7, "Mg": 4.6, "Co": 9.2, "F": 12.9}}, "ground_state": {"method": "r²SCAN+U", "program": "our DFT code", "energy_above_hull_meV_per_atom": 1, "magnetic_order": "antiferromagnetic"}, "notes_on_the_results": {"notes": ["The remaining notes are on the crystal's structure and ground state.", "The crystal's relaxation began in space group I4/mmm with 10 atoms in the primitive cell, and ended within 0.03 Å of the higher symmetry of space group Fm-3m."]}, "run_times": {"this_property": ["Our DFT code, r²SCAN+U single point with Bader charges (20 atoms, 216 k-points, spin-polarised): 57 s on 16 vCPUs (Intel Xeon)."]}}